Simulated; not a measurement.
{"formula": "AlSiSe3", "space_group": "P-31m", "property": "infrared spectrum", "method": {"name": "r²SCAN+rVV10, from the harmonic vibrations at Γ and the Born charges, with the response to a field in r²SCAN", "program": "dft", "known_error": "In our tests of r²SCAN on 200 measured infrared and Raman lines of 41 crystals, half of the frequencies were within 1.6% and nine in ten within 7%, soft ones worst, but no intensity was compared with a measurement."}, "notes": ["By symmetry, the optical modes are 3A1g + 5Eg, seen in Raman spectra alone; 3A2u + 4Eu, seen in infrared spectra alone; and A1u + 2A2g, seen in neither.", "Only a few kinds of bond are examined in naming a mode's motion, so it may also stretch others.", "The lines are at their harmonic, transverse frequencies. Stability away from Γ wasn't calculated. Intensities are areas, averaged over directions and for a mole of the formula as it's written. A relative one has the largest as 100, and is null where symmetry forbids the line. Brackets give the direction of the field that is absorbed. Only the main shares of the kinetic energy are given.", "The remaining notes are on the crystal's structure and ground state.", "The gap in r²SCAN+rVV10 is typically 20 to 30% too narrow, by our tests."], "structure": {"cell": {"a": 6.278, "c": 6.681}, "sites": [["Al", "2c", "1/3", "2/3", 0], ["Si", "2e", 0, 0, 0.1672], ["Se", "6k", 0.3541, 0, 0.2447]], "relaxed_in": "r²SCAN+rVV10", "starting_structure": "a calculated one, made by putting other elements into a structure from the Materials Project or the Crystallography Open Database and relaxing it with the learned potential PET-OMat"}, "values": {"infrared_active_lines": 7, "strongest_line_cm-1": 233, "its_intensity_km_per_mol": 1170, "total_intensity_km_per_mol": 1819, "highest_polar_longitudinal_frequency_cm-1": 448, "lines": [{"frequency_cm-1": 94, "symmetry": "Eg", "relative_intensity": null, "raman_active": true, "kinetic_energy": "Se 92%", "motion": "turns Si₂Se₆ groups"}, {"frequency_cm-1": 103, "symmetry": "A2g", "relative_intensity": null, "raman_active": false, "kinetic_energy": "Se 79%, Al 21%", "motion": "turns Si₂Se₆ groups"}, {"frequency_cm-1": 120, "symmetry": "Eu (⊥ c)", "relative_intensity": 2, "raman_active": false, "kinetic_energy": "Se 97%", "motion": "bends Si₂Se₆ groups"}, {"frequency_cm-1": 131, "symmetry": "A2u (∥ c)", "relative_intensity": 0, "raman_active": false, "kinetic_energy": "Se 51%, Si 41%", "motion": "bends Si₂Se₆ groups"}, {"frequency_cm-1": 137, "symmetry": "Eg", "relative_intensity": null, "raman_active": true, "kinetic_energy": "Se 93%", "motion": "bends Si₂Se₆ groups"}, {"frequency_cm-1": 155, "symmetry": "A1u", "relative_intensity": null, "raman_active": false, "kinetic_energy": "Se 100%", "motion": "bends Si₂Se₆ groups"}, {"frequency_cm-1": 160, "symmetry": "Eu (⊥ c)", "relative_intensity": 0, "raman_active": false, "kinetic_energy": "Se 90%", "motion": "bends Si₂Se₆ groups"}, {"frequency_cm-1": 164, "symmetry": "A1g", "relative_intensity": null, "raman_active": true, "kinetic_energy": "Se 100%", "motion": "bends Si₂Se₆ groups"}, {"frequency_cm-1": 172, "symmetry": "Eg", "relative_intensity": null, "raman_active": true, "kinetic_energy": "Se 91%", "motion": "bends Si₂Se₆ groups"}, {"frequency_cm-1": 219, "symmetry": "A1g", "relative_intensity": null, "raman_active": true, "kinetic_energy": "Se 99%", "motion": "stretches Si–Se symmetrically"}, {"frequency_cm-1": 226, "symmetry": "A2g", "relative_intensity": null, "raman_active": false, "kinetic_energy": "Al 79%, Se 21%", "motion": "stretches Al–Se"}, {"frequency_cm-1": 233, "symmetry": "Eu (⊥ c)", "relative_intensity": 100, "raman_active": false, "kinetic_energy": "Al 86%", "motion": "stretches Al–Se"}, {"frequency_cm-1": 256, "symmetry": "A2u (∥ c)", "relative_intensity": 0, "raman_active": false, "kinetic_energy": "Se 49%, Si 33%, Al 18%", "motion": "stretches Si–Se symmetrically"}, {"frequency_cm-1": 256, "symmetry": "Eg", "relative_intensity": null, "raman_active": true, "kinetic_energy": "Al 91%", "motion": "stretches Al–Se"}, {"frequency_cm-1": 363, "symmetry": "A2u (∥ c)", "relative_intensity": 11, "raman_active": false, "kinetic_energy": "Al 66%, Se 18%, Si 16%", "motion": "stretches Al–Se"}, {"frequency_cm-1": 423, "symmetry": "Eg", "relative_intensity": null, "raman_active": true, "kinetic_energy": "Si 80%, Se 16%", "motion": "stretches Si–Se antisymmetrically"}, {"frequency_cm-1": 428, "symmetry": "Eu (⊥ c)", "relative_intensity": 42, "raman_active": false, "kinetic_energy": "Si 81%, Se 18%", "motion": "stretches Si–Se antisymmetrically"}, {"frequency_cm-1": 575, "symmetry": "A1g", "relative_intensity": null, "raman_active": true, "kinetic_energy": "Si 99%", "motion": "stretches Si–Si"}]}, "ground_state": {"method": "r²SCAN+rVV10", "program": "dft", "energy_above_hull_meV_per_atom": 1, "magnetic_order": "none"}, "notes_on_the_results": {"notes": ["The Born charges, as means over directions and each element's atoms, are 2.94 for Al, 1.87 for Si and −1.60 for Se. A line's dipole needn't follow from the mean Born charges, since their principal values run from 1.65 to 3.59 for Al, from 0.57 to 2.52 for Si and from −2.37 to −0.70 for Se."]}, "run_times": {"this_property": ["r²SCAN+rVV10 finite-difference Γ-point phonons with their ground state (10 atoms, 81 k-points): 3.9 min on 4 vCPUs (Intel Xeon Platinum 8375C).", "r²SCAN DFPT permittivity and Born charges with their ground state (10 atoms, 81 k-points, 375-point k-mesh for the density and further k-points of its own for the field's response): 67 s on 4 vCPUs (AMD EPYC 9R45).", "Together these used 20 vCPU-minutes."]}}